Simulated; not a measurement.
{"fragment": "CH3CH2CCH", "formula": "C4H6", "face": "CoSi₂(110)", "about": "Part of a network of reactions for the thermal atomic layer deposition of CoSi2 on itself. The slab was cut from the crystal at rev-vdW-DF2's lattice (a = 5.349 Å), and is 7.6 Å thick, with its lowest 60% of atoms held and Co and Si outermost. In rev-vdW-DF2 its surface energy is 16% above that of the lowest face that was tried, (111), at chemical potentials midway between those of the film's equilibria with its two neighbouring solids. In rev-vdW-DF2's tests of this slab with Cl, CO and an adatom, a finer k-mesh than the energies' moved an energy of adsorption by up to 0.03 eV (1.8%), a wider cell (where the site was the same) by 0.02 eV (1.3%), and more held layers by 0.03 eV (1.8%), where the percentages are of those energies' mean size.", "method": "Plane-wave PAW DFT. rev-vdW-DF2 made the structures and vibrations, from starts that learned potentials proposed, and r²SCAN+rVV10, optB88-vdW and RPBE are single points on those structures. optB88-vdW is close kin to rev-vdW-DF2, so their agreement shows little, and RPBE has no dispersion, so it binds large fragments too weakly. A star marks what is adsorbed. Each fragment is alone in its cell on a clean face, where a film that grows is crowded and rough. Energies are electronic, with no zero-point energy unless they say so. The slab is Co30Si60, with its lowest 54 atoms held, in a cell of 1.21 nm² by 25 Å, with a dipole correction. Its k-mesh is 2×2 shifted for structures and 3×3 shifted for energies, which are extrapolated from a Gaussian smearing of 0.2 eV. Each energy had a search for lower electronic states. rev-vdW-DF2's also tested for a magnet, and the other methods have spin only where it found one. Free molecules and solids were relaxed in rev-vdW-DF2 too, in cells and meshes of their own, and each method has one cutoff for them and the slab. Atoms count as bonded within 1.22 times the sum of their covalent radii plus 0.1 Å, and hollows of different stacking aren't told apart. Wavenumbers are with the slab held still, so by the reduced mass the stretch of a bond to one of its atoms is too low, by up to about half where that atom is much the lighter.", "search": "The learned potential PET-MAD relaxed 112 starts, which were made by docking it at random sites. It then tried 64 changes to the lowest. Another learned potential relaxed 144 more starts. DFT relaxed 5 of the proposed structures.", "known_errors": ["Against 9 binding energies of H, O and small molecules on Ru, Rh and Ir, derived from measurements, the mean absolute error was 0.33 eV (29% of the mean size) in rev-vdW-DF2, 0.49 (43%) in r²SCAN+rVV10, 0.33 (29%) in optB88-vdW and 0.29 (25%) in RPBE. In rev-vdW-DF2, all of them were too strong. RPBE's error is mostly that of NH₃ and two alkanes, which it binds too weakly or not at all. In rev-vdW-DF2, 7 differences between them of over 0.2 eV (0.61 on average) were 25% off, and 100% had the right sign. So rev-vdW-DF2 missed our pass mark (0.2 eV and 25%, with differences under 50% off and 85% right in sign). Trends between faces are barely tested. No measured case had a halogen, a precursor or a large ligand, or was on Mo or a compound.", "A random 75 early fragments were searched again, about three times as hard and from another seed. In rev-vdW-DF2 that found a state over 0.1 eV lower (3% of a mean formation energy) in 6 of them, by at most 0.8 eV. The larger ones among them had had about 50 to 65 starts on PET-MAD, where later ones have 112."], "adsorption_energy_eV": {"reaction": "CH3CH2CCH(g) → CH3CH2CCH*", "rev-vdW-DF2": -2.63, "r²SCAN+rVV10": -2.98, "optB88-vdW": -2.56, "RPBE": -1.68, "range": "1.30 eV, 53% of their mean size (0.42 eV without RPBE)", "signs": "agree"}, "formation_energy_eV": {"reaction": "4 CH4(g) → CH3CH2CCH* + 5 H2(g)", "rev-vdW-DF2": 2.85, "r²SCAN+rVV10": 3.06, "optB88-vdW": 2.85, "RPBE": 4.07, "range": "1.22 eV, 38% of their mean size (0.21 eV without RPBE)", "signs": "agree"}, "desorption": {"about": "Whole, by detailed balance with an ideal gas, assuming that every collision sticks with no barrier, on 15 sites a nm². It may react sooner. The adsorbate's atoms vibrate harmonically on a rigid slab, with imaginary modes and those under 50 cm⁻¹ raised to that, which understates the entropy of what is loosely bound.", "°C": [200, 300, 400], "rev-vdW-DF2_zero_point_change_on_adsorbing_eV": 0.07, "free_energy_of_adsorption_at_10_Pa_eV": {"rev-vdW-DF2": [-1.2, -0.91, -0.62], "r²SCAN+rVV10": [-1.55, -1.26, -0.97], "optB88-vdW": [-1.14, -0.85, -0.56], "RPBE": [-0.25, 0.03, 0.32]}, "log10_rate_constant_per_s": {"rev-vdW-DF2": [-8.7, -4.0, -0.7], "r²SCAN+rVV10": [-12.4, -7.1, -3.3], "optB88-vdW": [-8.1, -3.4, -0.2], "RPBE": [1.3, 4.3, 6.4], "range": [13.7, 11.4, 9.7], "range_without_RPBE": [4.3, 3.7, 3.1]}}, "in_rev-vdW-DF2": {"bonded": "C to 1 Co and 1 Si (×2)", "bonds_to_the_slab_Å": {"C1–Si(s)": [1.88], "C1–Co(s)": [2.07], "C3–Si(s)": [1.9], "C3–Co(s)": [2.1]}, "own_bonds_Å": {"C1–C3": 1.41, "C3–C4": 1.52, "C4–C7": 1.53}, "bader_charge_e": -1.45, "bader_charges_e": {"C1": -0.81, "C3": -0.75, "C4": 0.06, "C7": 0.03}, "work_function_eV": {"clean": 5.09, "with_it": 4.72}, "d_band_centre_of_the_bonded_atoms_when_clean_eV": -1.17, "largest_move_of_a_slab_atom_Å": 0.14, "wavenumbers_cm-1": "46 72 187 204 261 275 348 436 551 664 778 824 885 1001 1041 1070 1186 1242 1279 1311 1358 1421 1439 1447 2908 2933 2945 2949 3000 3012", "poses_and_their_eV_above_it_on_the_structures_mesh": [["C to 1 Co and 1 Si (×2)", 0.0], ["C to 1 Co and 1 Si (×2)", 0.03], ["C to 1 Co and 1 Si (×2)", 0.05], ["C to 1 Co and 1 Si (×2)", 0.09]], "structure_Å": "C1 0.00 0.00 1.46; H2 0.12 0.57 2.40; C3 0.49 -1.32 1.51; C4 1.00 -1.86 2.83; H5 1.87 -2.51 2.66; H6 1.33 -1.03 3.47; C7 -0.10 -2.67 3.55; H8 -0.99 -2.05 3.72; H9 -0.40 -3.54 2.95; H10 0.27 -3.04 4.52; Co(s) 1.52 -0.19 0.07; Si(s) -0.51 1.11 0.03; Si(s) 0.77 -2.48 0.03"}, "run_times": ["a search for a fragment's poses with the learned potential PET-MAD (100 atoms): 851 s on 16 vCPUs (AMD EPYC).", "relaxations with a learned potential, and not DFT (100 atoms): 31 s on one shared H100.", "rev-vdW-DF2 relaxation of a slab, 6 runs (90 to 100 atoms): 25 to 220 s each on 16 vCPUs (AMD EPYC, Intel Xeon).", "rev-vdW-DF2 single point on a slab, with a search for lower electronic states, 3 runs (90 to 100 atoms): 59 to 1,353 s each on 16 vCPUs (AMD EPYC, Intel Xeon).", "r²SCAN+rVV10 single point on a slab, with a search for lower electronic states, 2 runs (90 to 100 atoms): 132 to 484 s each on 16 vCPUs (AMD EPYC, Intel Xeon).", "optB88-vdW single point on a slab, with a search for lower electronic states, 2 runs (90 to 100 atoms): 50 to 154 s each on 16 vCPUs (AMD EPYC, Intel Xeon).", "RPBE single point on a slab, with a search for lower electronic states, 2 runs (90 to 100 atoms): 34 to 38 s each on 16 vCPUs (AMD EPYC).", "rev-vdW-DF2 force constants of an adsorbate by finite differences in the DFT code, 2 runs (100 atoms): 571 to 579 s each on 16 vCPUs (AMD EPYC, Intel Xeon)."]}